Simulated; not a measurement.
{"formula": "Mg4RhPtSi2", "space_group": "P-6m2", "property": "phonon-limited electrical resistivity", "method": {"name": "Harmonic phonons and their coupling to the electrons by linear response in PBEsol, with spin–orbit coupling, and then the Boltzmann equation, whose result our own script scales to the converged plasma energy", "program": "dft", "known_error": "In our tests on 16 heavy metals it gave 0.6 to 1.3 times the measured resistivities, and typically 0.85 times."}, "notes": ["The mesh of phonons stands for a supercell 13 Å wide. The electrons' smearing of 0.4 eV, with which the phonons were calculated, can hide a weak charge-density wave. For the sums over the Fermi surface, the phonons and their coupling were interpolated onto a much denser mesh.", "The resistivity that is given without an axis is the inverse of the conductivity's mean over directions, the mean free path is a mean too, and the plasma energy a root mean square.", "In our tests on 19 superconductors, which were without spin–orbit coupling, λ in PBEsol missed the value inferred from experiment by a factor of 1.4 on average.", "It's in PBEsol since we don't run r²SCAN's linear response with spin–orbit coupling."], "caution": "Some of these results are doubtful; see the notes after them.", "structure": {"cell": {"a": 4.221, "c": 8.682}, "sites": [["Mg", "2g", 0, 0, 0.3323], ["Mg", "2h", "1/3", "2/3", 0.161], ["Rh", "1a", 0, 0, 0], ["Pt", "1d", "1/3", "2/3", 0.5], ["Si", "1e", "2/3", "1/3", 0], ["Si", "1f", "2/3", "1/3", 0.5]], "relaxed_in": "r²SCAN", "starting_structure": "a calculated one from the Open Quantum Materials Database"}, "values": {"resistivity_300K_microohm_cm": 8.0, "resistivity_by_axis_300K_microohm_cm": {"a": 5.4, "c": 200}, "resistivity_rise_300K_percent_per_K": 0.39, "resistivity_77K_microohm_cm": 1.0, "resistivity_of_8nm_wire_along_best_of_three_axes_300K_microohm_cm": 15, "current_weighted_mean_free_path_300K_nm": 24, "drude_lifetime_300K_fs": 27, "electronic_thermal_conductivity_by_wiedemann_franz_300K_W_per_m_K": 91, "plasma_energy_eV": 4.8, "plasma_energy_by_axis_eV": {"a": 5.8, "c": 0.97}, "root_mean_square_fermi_speed_1e6_m_per_s": 0.91, "states_of_both_spins_at_fermi_level_per_eV_per_atom": 0.17, "electron_phonon_coupling_lambda": 0.17, "transport_electron_phonon_coupling": 0.17, "phonon_energy_below_which_half_of_the_transport_coupling_lies_meV": 20, "phonon_energy_below_which_half_of_the_resistivity_at_77K_lies_meV": 14}, "ground_state": {"method": "r²SCAN", "program": "dft", "energy_above_hull_meV_per_atom": 0, "magnetic_order": "none"}, "notes_on_the_results": {"notes": ["The values aren't for the structure given, but for the one to which it relaxes again in PBEsol without spin–orbit coupling, where its volume is 0.8% smaller.", "In μΩ cm, the resistivity is 1207 times the transport coupling, λ_tr, over the square of the plasma energy in eV, times 0.92 for how fully 300 K excites the phonons, and times 0.98 for the rest: the current favours the states that scatter least, and the bands change within kT of the Fermi level. The rise with temperature and the value at 77 K are by Ziman's formula, which at 77 K lay 10 to 80% above the full Boltzmann equation in our tests.", "The wire is a square one along a, the best of three directions at right angles, whose walls scatter every electron diffusely. Wires in other directions may differ: in our two tests on cubic metals, they gave up to 7% more in NiAl, and about twice as much in ReO₃.", "The mean free path isn't scaled to the converged plasma energy, and its convergence with the mesh for the Fermi surface wasn't checked. With an eighth of the points on the mesh for the Fermi surface, the resistivity comes out within 1%, and the wire's differs by under 1%. The full mesh's density of states is within 3% of the converged one. The phonons' own mesh wasn't refined. At q = (0.5, 0, 0) and q = (0.5, 0, 0.5) in the reciprocal axes of the cell that is given, where a distortion would double the primitive cell, the phonons are merely interpolated, so an instability there could be missed."]}, "run_times": {"this_property": ["PBEsol single point, 2 runs (8 atoms): 9 s (108 k-points) and 12 s (864 k-points) on 4 vCPUs (Intel Xeon).", "PBEsol relaxation, 2 runs (8 atoms): 14 s (405 k-points, 6 steps) and 37 s (864 k-points, 5 steps) on 4 vCPUs (Intel Xeon).", "PBEsol+SOC DFPT electron–phonon coupling with its ground state, Boltzmann resistivity and Eliashberg equations (8 atoms, 486 k-points, 18-point q-mesh, 9,216-point fine k- and q-mesh): 43 min on 60 vCPUs (Intel Xeon).", "Together these used 43 vCPU-hours."]}}